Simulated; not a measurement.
{"formula": "SrSe", "space_group": "Fm-3m", "property": "point defect", "of": {"defect": "F on Se's site"}, "method": {"name": "DD-RSH-CAM supercell at one k-point, with the atoms held where r²SCAN+rVV10 left them after a search in PBEsol, and corrected for its size", "program": "VASP 6.6.1, with our DFT code for the band gap and the permittivities, and pydefect 0.10.1 for the correction", "known_error": "Seventeen donors' levels were 0.19 eV from measured ones on average, but the six deeper than 0.1 eV were 0.4 off and the worst 1.7."}, "notes": ["Charges from +1 to −1 were calculated, in a supercell of 54 atoms whose images lie 13.2 Å apart. There, at one mean-value k-point, away from Γ, VASP relaxed eleven defect structures with PBEsol, and then, with r²SCAN+rVV10, the best at each charge that the defect held. A relaxation stops, often at its first step in the second functional, once it is predicted to gain under 4 meV more in the first or 8 meV in the second, and that gain is counted. One that runs out of steps may have up to 50 meV left. The size correction (after Kumagai and Oba) uses a static permittivity of 10.2.", "Only the nearest neighbours are listed, so longer bonds may be left out.", "The remaining notes are on the crystal's structure and ground state.", "The gap in r²SCAN+rVV10 is typically 20 to 30% too narrow, by our tests."], "caution": "Some of these results are doubtful; see the notes after them.", "structure": {"cell": {"a": 6.243}, "sites": [["Sr", "4a", 0, 0, 0], ["Se", "4b", 0.5, 0.5, 0.5]], "relaxed_in": "r²SCAN+rVV10", "starting_structure": "a measured one from the Crystallography Open Database"}, "values": {"host_band_gap_eV": 3.73, "stable_charges": [1, 0], "transition_levels": [{"charges": "+1/0", "above_valence_band_eV": null, "below_conduction_band_eV": null}]}, "ground_state": {"method": "r²SCAN+rVV10", "program": "our DFT code", "energy_above_hull_meV_per_atom": 0, "magnetic_order": "none"}, "notes_on_the_results": {"notes": ["VASP then ran DD-RSH-CAM on three of the defect's structures and on the perfect cell, with the atoms held. Those are the states that were stable in r²SCAN or might become so, and the hybrid hasn't tested any other charge. The valence-band top is the perfect cell's highest level, moved by r²SCAN's step from its k-point to the true top, and the gap of 3.7 eV is DD-RSH-CAM's by our DFT code. DD-RSH-CAM's share of exact exchange falls from 100% at short range to 21% at long range, which is the inverse of the crystal's electronic permittivity, and is half way between at 0.4 Å.", "A carrier that is widely spread in r²SCAN isn't shown to be localised in the hybrid. In so small a cell its exchange with itself and the size correction then make its level too deep, so that isn't settled.", "As the Fermi level rises through the gap, the defect's charge goes from +1 to 0. (+1/0) isn't settled, and came out 3.29 eV above the valence-band top and 0.44 eV below the conduction-band bottom. No negative state was found to be stable in the gap (though the crossing (0/−1) lies only 0.21 eV inside the conduction band).", "Counting from the valence-band top, the study from r²SCAN+rVV10's energies, in HSE06's gap of 3.1 eV, has (+1/0) not settled.", "At a charge of +1, it has 3 Sr at 2.57 to 2.60 Å, where Se had 6 Sr at 3.12 Å (of which 3 Sr are now 3.92 Å away), and lies 0.9 Å off the site. At a charge of 0, with one unpaired electron and 63% of the atoms' spin on three Sr and one F, it has 3 Sr at 2.44 Å, where Se had 6 Sr at 3.12 Å (of which 3 Sr are now 4.15 Å away), and lies 1.4 Å off the site.", "At a charge of 0 the structure wasn't relaxed in the hybrid, and may spread the electron too far in so polar a crystal, so its level may be deeper.", "At a charge of −1 the extra electrons spread widely from each of the search's usual starting structures that settled in PBEsol, whose conduction band lies too low. So three distorted starting structures were relaxed again at a k-point where that band lies 0.27 eV higher. The lowest structure that kept those electrons localised was relaxed in r²SCAN+rVV10 at the usual k-point, and kept them there too."]}, "run_times": {"this_property": ["Our DFT code, r²SCAN DFPT permittivity and Born charges with their ground state (2 atoms, 5×5×5 k-mesh, further k-points of its own for the field's response): 9 s on 4 vCPUs (AMD EPYC).", "Our DFT code, RPA@r²SCAN dielectric matrix at one q-point with its ground state (2 atoms, 2×2×2 k-mesh, 546 empty bands, 150 eV screening cutoff): 4 s on 4 vCPUs (AMD EPYC).", "Our DFT code, DD-RSH-CAM single point (2 atoms, 5×5×5 k-mesh): 6 s on 16 vCPUs (AMD EPYC).", "Our DFT code, DD-RSH-CAM's screened stand-in single point with band energies (2 atoms, 5×5×5 k-mesh, bands at 1 k-point): 5 s on 16 vCPUs (AMD EPYC).", "Our DFT code, r²SCAN single point, 2 runs (2 atoms): 4 s (5×5×5 k-mesh) and 5 s (9×9×9 k-mesh) on 4 vCPUs (AMD EPYC).", "Our DFT code, r²SCAN single point with band energies, 2 runs (2 atoms, 5×5×5 k-mesh): 3 s (bands at 6 k-points) and 5 s (bands at 46 k-points) on 4 vCPUs (AMD EPYC).", "Our DFT code, HSE06 single point with band energies (2 atoms, 5×5×5 k-mesh, bands at 1 k-point): 9 s on 16 vCPUs (Intel Xeon).", "Our DFT code, r²SCAN single point with band energies (2 atoms, 7×7×7 k-mesh, bands at 4 k-points): 6 s on 4 vCPUs (Intel Xeon).", "Our DFT code, r²SCAN DFPT Γ-point phonons, permittivity and Born charges with their ground state (2 atoms, 5×5×5 k-mesh, further k-points of its own for the field's response): 25 s on 4 vCPUs (Intel Xeon).", "pydefect, finite-size charge corrections, 15 runs: 2 to 4 s each on 4 vCPUs (AMD EPYC), summing to 35 s.", "Its runs, timed or not, include those on the perfect crystal, and the semilocal search for the defect's structures."]}}